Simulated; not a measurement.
{"formula": "BiPdIrO6", "space_group": "P4_2nm", "property": "Bader charges", "method": {"name": "r²SCAN, with Bader's analysis of the density", "program": "our DFT code", "known_error": "In our tests on over 100 crystals, our DFT code's and VASP's mean charges of an element differed by 0.01 e in the median, and by about 0.3 e at most, in perchlorates, where our DFT code's match a calculation with all the electrons."}, "notes": ["A Bader charge is not an oxidation state: in a salt it's usually smaller, and in an alloy it also counts how the atoms share the space.", "Our own script averages the atoms' charges, and gives any maximum of the density on a bond between two like atoms of a non-metal or metalloid to those atoms.", "Electrons between the atoms, as in an electride, count as an atom's unless the density has a maximum there.", "The values leave out spin–orbit coupling.", "The remaining notes are on the crystal's structure and ground state.", "Without a U, r²SCAN can turn an insulating oxide or halide with moments into a metal.", "The magnetic orders were compared without spin–orbit coupling, which is strong on Ir, and can change which is lowest.", "r²SCAN can give a metal moments that are too large, or that the real one lacks, and can choose the wrong order."], "caution": "The crystal's structure or ground state is in some doubt; see the notes after the results.", "structure": {"cell": {"a": 4.72, "c": 9.807}, "sites": [["Bi", "2a", 0, 0, 0], ["Pd", "2a", 0, 0, 0.3314], ["Ir", "2a", 0, 0, 0.6694], ["O", "4c", 0.1773, 0.1773, 0.5035], ["O", "4c", 0.1948, 0.1948, 0.8233], ["O", "4c", 0.2103, 0.2103, 0.1736]], "relaxed_in": "r²SCAN", "starting_structure": "a calculated one from the Alexandria database"}, "values": {"mean_charges_e": {"Bi": 2.36, "Pd": 1.41, "Ir": 1.97, "O": -0.96}, "mean_basin_volumes_Å3": {"Bi": 14.2, "Pd": 12.1, "Ir": 12.0, "O": 11.8}}, "ground_state": {"method": "r²SCAN", "program": "our DFT code", "energy_above_hull_meV_per_atom": 94, "magnetic_order": "ferromagnetic", "kind_of_order_is_decided_in_this_method": false}, "notes_on_the_results": {"notes": ["The remaining notes are on the crystal's structure and ground state.", "The magnetic order is undecided, since the lowest states are too close to rank with confidence."]}, "run_times": {"this_property": ["Our DFT code, r²SCAN single point with Bader charges (18 atoms, 512 k-points, spin-polarised): 63 s on 16 vCPUs (Intel Xeon)."]}}